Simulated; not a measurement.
{"material": "Cu₁₀Sn₃ with Ni on 4 of 20 Cu sites and Sb on 2 of 6 Sn sites", "family": "alloyed compounds of solder joints and wire bonds", "design": {"compound": "Cu10Sn3", "pad_additive": "Ni", "pad_percent": 20, "solder_additive": "Sb", "solder_percent": 30}, "formula": "Cu8Ni2Sn2Sb", "started_from": "a measured structure of the plain compound (Brandon et al., Acta Crystallographica B 31, 774, 1975; Crystallography Open Database 2106488)", "space_group_of_that_start": "P6_3", "method": "r²SCAN, at 0 K, with the cell and atoms relaxed and without spin–orbit coupling", "check_against_measurements": {"summary": "For plain compounds the change of volume passed its check against diffraction, where differences between two missed by 1.6 percentage points (root mean square, 106 crystals), or 2.1 for those of Fe and Co (19). So did an additive's effect on it in alloys without Fe or Co, missing by 0.8 in 10 series. The heat was compared with calorimetry on 52 crystals, and on 11 additions, whose effects it missed by 3.7 kJ for each mole of atoms, against a bar of 2.5, and the energy above rivals is unchecked.", "properties": {"change of volume": {"bar": "missed, with an error in an additive's effect of 1.01 percentage points in alloys with Fe or Co, the only ones that missed, against a bar of 1 and 1.7 for predicting no change", "least_change_taken_as_resolved": "2.2 percentage points"}, "heat of reaction": {"bar": "missed, with an error in a change of 11 kJ for each mole of atoms, against a bar of 8 and 27 for predicting no change", "least_change_taken_as_resolved": "11.1 kJ/mol of atoms"}}}, "warnings": "The compound is in the lowest of the ordered structures that were tried, which isn't always the one that is known, and it may form only when hot or under pressure. Most measured compounds of Cu, Ni, Fe and Co give out more heat than is calculated, so a positive heat needn't mean that one doesn't form. The rivals are the elements and a list of binary compounds, calculated in the same way, with no solid solutions or ternary compounds. Phonons aren't tested.", "volume_change_on_forming_from_the_solid_elements_percent": -11.23, "heat_of_formation_kJ_per_mole_of_atoms": -1.85, "energy_above_its_rivals_kJ_per_mole_of_atoms": 6.78, "rivals_lowest_mixture_by_shares_of_the_atoms": {"Cu": 0.577, "CuSn": 0.077, "NiSb2": 0.115, "NiSn": 0.231}, "largest_move_of_an_atom_on_relaxing_angstrom": 0.45, "largest_strain_of_the_cells_shape_percent": 0.8, "passes_the_test_of_stability": true, "test_of_stability": "On relaxing, no atom moves by over 0.6 Å and the cell's shape strains by at most 12%. The crystal also lies at most 5 kJ for each mole of atoms above its rivals, or, if the compound without additives already lies above its own rivals, at most 5 kJ more than that.", "volume_cubic_angstrom_per_atom": 13.609, "density_g_per_cm3": 9.245, "structure_before_relaxing": {"cell_angstrom": [[7.2547, 0.0, 0.0], [-3.6274, 6.2828, 0.0], [0.0, 0.0, 7.7832]], "symbols": ["Cu", "Cu", "Cu", "Cu", "Cu", "Cu", "Cu", "Cu", "Cu", "Cu", "Cu", "Cu", "Cu", "Ni", "Ni", "Cu", "Ni", "Cu", "Ni", "Cu", "Sn", "Sb", "Sn", "Sn", "Sn", "Sb"], "fractional_positions": [[0.0, 0.0, 0.0], [0.0, 0.0, 0.5], [0.33333, 0.66667, 0.0677], [0.66667, 0.33333, 0.5677], [0.33333, 0.66667, 0.404], [0.66667, 0.33333, 0.904], [0.33333, 0.66667, 0.7327], [0.66667, 0.33333, 0.2327], [0.0179, 0.3528, 0.5622], [0.6651, 0.0179, 0.0622], [0.6472, 0.6651, 0.5622], [0.9821, 0.6472, 0.0622], [0.3349, 0.9821, 0.5622], [0.3528, 0.3349, 0.0622], [0.035, 0.3574, 0.8946], [0.6776, 0.035, 0.3946], [0.6426, 0.6776, 0.8946], [0.965, 0.6426, 0.3946], [0.3224, 0.965, 0.8946], [0.3574, 0.3224, 0.3946], [0.02, 0.32, 0.2277], [0.7, 0.02, 0.7277], [0.68, 0.7, 0.2277], [0.98, 0.68, 0.7277], [0.3, 0.98, 0.2277], [0.32, 0.3, 0.7277]]}, "structure_after_relaxing": {"cell_angstrom": [[7.2362, 0.0138, 0.0251], [-3.6062, 6.2398, -0.0214], [0.0269, -0.011, 7.8278]], "symbols": ["Cu", "Cu", "Cu", "Cu", "Cu", "Cu", "Cu", "Cu", "Cu", "Cu", "Cu", "Cu", "Cu", "Ni", "Ni", "Cu", "Ni", "Cu", "Ni", "Cu", "Sn", "Sb", "Sn", "Sn", "Sn", "Sb"], "fractional_positions": [[0.00056, -0.00406, -0.00938], [-0.00123, -0.0024, 0.44313], [0.33074, 0.66442, 0.04115], [0.6683, 0.33631, 0.56838], [0.33288, 0.66832, 0.39564], [0.66858, 0.33812, 0.92369], [0.33107, 0.66774, 0.71968], [0.6689, 0.33045, 0.24624], [0.02818, 0.3497, 0.55969], [0.6658, 0.02423, 0.0735], [0.6546, 0.68173, 0.55807], [0.97554, 0.63874, 0.07269], [0.31929, 0.97542, 0.55875], [0.35691, 0.33105, 0.07515], [0.02186, 0.34834, 0.89062], [0.67075, 0.02569, 0.4047], [0.64616, 0.67691, 0.88839], [0.97392, 0.64335, 0.40353], [0.33265, 0.97654, 0.88986], [0.35693, 0.33014, 0.4115], [0.02823, 0.31751, 0.22277], [0.70005, 0.02318, 0.74272], [0.66991, 0.69095, 0.22026], [0.97845, 0.68305, 0.7417], [0.29751, 0.98175, 0.22104], [0.32344, 0.3028, 0.75233]]}, "additives_sites": "One ordered arrangement, the lowest that the learned potential PET-MAD found on relaxing candidates. It also gave the starting volume.", "run_times": ["search of arrangements with the learned potential PET-MAD (26 atoms): 116 s on 16 vCPUs (Intel Xeon).", "r²SCAN relaxation of the cell (26 atoms): 3,288 s on 16 vCPUs (Intel Xeon).", "r²SCAN relaxation of the cell (26 atoms): 837 s on 60 vCPUs (AMD EPYC).", "r²SCAN bands in the DFT code (26 atoms): 201 s on 60 vCPUs (AMD EPYC)."]}